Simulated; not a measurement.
{"formula": "Y3Ge2Se", "space_group": "Immm", "property": "relaxed structure and formation energy", "method": {"name": "r²SCAN", "program": "dft", "known_error": "On alloys and other crystals with few anions or none in our tests, it missed measured formation enthalpies by 0.05 eV per atom and volumes by 1.5% on average. Its competing phases and elements may have used any of our builds. Put on one zero, their energies agreed within 0.13 meV per atom in nine of ten, but about one magnetic run in fifty ended in another state."}, "notes": ["A learned potential took the relaxation's first steps, and DFT finished it. No distortion of lower symmetry was looked for, except any that an order of spins or orbitals brings, so the crystal may be unstable against one.", "The hull is built from a list of measured and predicted phases of these elements, in the same method. Most of those were relaxed by a learned potential and then loosely by DFT, which in a few left the potential's cell as it was.", "In our tests the cohesive energies of 22 transition metals missed by 0.4 eV per atom on average, and a compound carries its elements' errors in proportion.", "The states at the Fermi level are averaged over about 0.1 eV.", "A label such as Y1 counts that element's sites, in the structure's order.", "The formation energy is relative to hcp Y (ferromagnetic in r²SCAN, unlike the real metal; the moments lower that metal by about 40 meV per Y atom), diamond Ge and trigonal Se.", "Our list of phases has no other structure of this formula, so none was compared."], "structure": {"cell": {"a": 4.072, "b": 5.84, "c": 12.612}, "sites": [["Y", "2a", 0, 0, 0], ["Y", "4i", 0, 0, 0.3313], ["Ge", "4j", 0.5, 0, 0.1642], ["Se", "2d", 0.5, 0, 0.5]], "relaxed_in": "r²SCAN", "before_relaxation": {"source": "a calculated one from the Alexandria database", "space_group": "Immm", "cell": {"a": 4.085, "b": 5.856, "c": 12.573}, "sites": [["Y", "2a", 0, 0, 0], ["Y", "4i", 0, 0, 0.3323], ["Ge", "4j", 0.5, 0, 0.1637], ["Se", "2d", 0.5, 0, 0.5]]}}, "values": {"formation_energy_eV_per_atom": -1.36, "energy_above_hull_meV_per_atom": 62, "cohesive_energy_eV_per_atom": 5.13, "band_gap_eV": 0.0, "states_at_fermi_level_per_eV_per_atom": 0.42, "unenhanced_sommerfeld_coefficient_mJ_per_K2_per_mol_of_atoms": 1.0, "density_g_per_cm3": 5.44, "volume_Å3_per_atom": 25.0, "magnetic_order": "none", "dimensions_of_bonding": 3, "is_polar": false, "nearest_neighbours_Å": {"Y–Ge": 2.9, "Y–Se": 2.92}, "neighbours": {"Y1": "4 Ge at 2.90 Å and 2 Se at 2.92 Å", "Y2": "4 Ge (2 at 2.92 and 2 at 2.93 Å) and 2 Se at 2.94 Å", "Ge": "6 Y (2 at 2.90, 2 at 2.92 and 2 at 2.93 Å) [octahedron]", "Se": "6 Y (2 at 2.92 and 4 at 2.94 Å) [SeY₆ octahedron]"}, "lowest_mixture_of_other_formulas": [{"formula": "Y2GeSe", "space_group": "I4_1/amd", "share_of_atoms": 0.667, "formation_energy_eV_per_atom": -1.643, "structure_is_by_analogy": true}, {"formula": "YGe", "space_group": "Cmcm", "share_of_atoms": 0.333, "formation_energy_eV_per_atom": -0.977, "structure_is_from": "the Materials Project"}], "energy_above_that_mixture_meV_per_atom": 62}, "notes_on_the_results": {"notes": ["No lower state came from starting with parallel or opposed spins."]}, "run_times": {"relaxation_and_ground_state": ["The learned potential PET-MAD, first guess at the structure, which DFT may not use (6 atoms): 11 s on 4 vCPUs (AMD EPYC).", "r²SCAN single point, 10 runs: from 7 s (6 atoms, 240 k-points, light settings) to 33 s (12 atoms, 120 k-points, spin-polarised, light settings) on 4 vCPUs (AMD EPYC), summing to 2.8 min.", "r²SCAN single point, 2 runs (12 atoms, 120 k-points, spin-polarised, light settings): 11 s each on 16 vCPUs (AMD EPYC).", "r²SCAN relaxation (6 atoms, 243 k-points, 4 steps): 15 s on 4 vCPUs (AMD EPYC).", "r²SCAN single point with band energies (6 atoms, 320 k-points, bands at 249 k-points): 9 s on 16 vCPUs (AMD EPYC).", "Together these used 21 vCPU-minutes."]}}